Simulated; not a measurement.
{"material": "amorphous SiO₂/largely crystalline HfO₂ with an oxide layer of 75% Gd and 25% In", "family": "dipole layers between amorphous silica and largely crystalline hafnia", "design": {"dopant": "Gd", "codopant": "In", "share": 25}, "added_cations_1e14_per_cm2": {"Gd": 5.44, "In": 1.81}, "method": "Learned potentials made this structure. NEP89 quenched the two films, and PET-MAD relaxed them, and then, with every mass set to 25 u, melted the middle of the stack at 5000 K, held it at 3200 K for 4.5 ps, cooled it to 1400 K in 9 ps and then to 100 K, and relaxed it. r²SCAN in VASP at 420 eV (PAW, Γ point, dipole correction) then relaxed it for up to 12 steps, towards 0.12 eV/Å. Atoms tagged 0 stayed where the potentials put them, and those tagged 2 moved as one body. A threshold shift is the vacuum step of a blank, which is the same stack with a layer of HfO₂, less this stack's. The learned potential is poor for open 4f shells, so it melted Y in place of Gd, and only the DFT relaxation tells the two apart. There Gd is trivalent, with its 4f electrons held in the core, so their levels are left out of the gap. Our DFT code has no PAW file of Eu, Gd or Yb with 4f in the core, so VASP calculated these cells. The undoped ones are our DFT code's.", "check_against_measurements": "This method missed its check: for six elements, differences between mean shifts were 0.32 V off, where 0.25 was allowed and predicting no change gives 0.44. That supports a large change's direction, and not its size. The other quantities are unchecked. Measured with Gd alone, in other stacks: about −0.35 V from a cap of unknown dose, though +0.11 V without the gate's silicon overlayer (Caraveo-Frescas et al., Applied Physics Letters, 2012). No measured shift was compared for In.", "limits": "There is no silicon channel, gate metal or fixed charge, and the layer was put at the interface by hand. The potentials have no explicit long-range electrostatics. PET-MAD's energies favour large dipoles more than r²SCAN's do, so it probably exaggerates differences between layers. The slab's free faces can set its gap. The melt's height is fixed by an assumed volume for each oxide, which the added thickness mostly repeats.", "note": "This is one small glass. Its step scatters from glass to glass by 0.6 to 1.2 V, depending on the layer, so only the mean of many is a prediction. A state's shares are of its weight inside VASP's PAW spheres, and another division would give other shares.", "zero_of_the_shifts": "The blank only adds HfO₂ to HfO₂, which should shift nothing, yet its vacuum step lies 0.26 ± 0.05 V from that of the stack with no layer, for an unknown cause. So the zero of these shifts is unsure by about that much, and those from the blank were mostly more negative than the measured ones.", "threshold_shift_of_all_cells_V": {"mean": -0.324, "standard_error": 0.075, "cells": 127, "mean_from_the_stack_with_no_layer": -0.064}, "r2SCAN": {"vacuum_step_hafnia_less_silica_eV": -1.408, "slab_gap_eV": 2.62, "highest_filled_state_shares": {"O": 0.97, "Si": 0.01, "Hf": 0.01, "Gd": 0.01, "In": 0.0}, "lowest_empty_state_shares": {"O": 0.39, "Si": 0.0, "Hf": 0.1, "Gd": 0.06, "In": 0.45}, "threshold_shift_V": -0.2, "largest_force_left_eV_per_angstrom": 0.14, "dopants": {"Gd": {"effective_coordination_number": 5.08, "oxygen_bond_angstrom": 2.26, "share_of_its_oxygens_on_Si": 0.3, "share_of_its_oxygens_on_Hf": 0.61}, "In": {"effective_coordination_number": 4.72, "oxygen_bond_angstrom": 2.149, "share_of_its_oxygens_on_Si": 0.5, "share_of_its_oxygens_on_Hf": 0.3}}, "Si_O_Si_bridges": 43, "oxygens_on_one_Si": 10, "O_O_bonds": 0}, "structure_from_the_learned_potentials": {"cell_angstrom": [10.5, 10.5, 29.0], "elements": "O O O Si O Si O Si O O O Si Si O Si O Si O O Si O O O Si Si O O O Si Si O Si O Si O Si O Si O Si O O Si O Si O O O O Si O O O O O O O O O O Si O Si O Si O O O O O Si O Hf Hf O Hf O O O O O O Hf O Hf Hf O Hf O Hf O O O O O Hf Hf Hf O O Hf O Hf O O O O Hf Hf O O O Hf O O O Hf O O Hf O O O Hf O O O O O O Hf O Hf O O O Hf O O Hf O O Hf O O O O Gd O In In O O Gd Gd Gd O Gd O O O O O Gd", "tags": "11101001101000111110100100000011100101010110010010110101001111001000111022211212212212111122111211121212112121212212112221222121211121221212122111111111111111111111", "positions_angstrom": [[2.625, 5.727, 9.894], [2.894, 9.628, 12.631], [4.576, 0.38, 9.766], [3.048, 6.274, 8.404], [9.131, 5.137, 12.183], [3.704, 4.766, 5.939], [3.866, 1.414, 7.449], [3.926, 0.079, 13.436], [7.053, 10.481, 10.79], [5.513, 8.206, 5.324], [1.924, 5.985, 17.988], [8.765, 9.824, 6.257], [5.03, 0.634, 8.266], [2.208, 0.648, 5.5], [5.454, 10.421, 11.047], [4.983, 8.891, 11.241], [5.761, 7.573, 8.896], [6.97, 8.677, 9.138], [8.556, 1.646, 9.748], [8.962, 6.721, 6.448], [0.75, 7.971, 12.476], [8.94, 5.704, 7.728], [10.147, 10.12, 5.412], [1.388, 9.413, 12.061], [7.987, 1.631, 8.243], [7.657, 6.452, 5.477], [0.04, 3.918, 8.885], [5.44, 9.821, 7.375], [5.764, 9.775, 5.768], [8.961, 4.293, 8.524], [4.805, 9.69, 14.47], [5.535, 7.474, 11.739], [0.654, 1.29, 9.071], [3.611, 1.467, 5.849], [2.461, 5.691, 5.336], [4.996, 4.978, 12.434], [8.666, 0.412, 7.447], [8.71, 1.785, 11.369], [1.766, 6.825, 7.583], [0.531, 10.165, 9.085], [6.324, 6.992, 7.522], [8.042, 4.541, 9.83], [2.554, 4.53, 10.975], [6.371, 1.542, 8.316], [6.106, 6.777, 5.916], [8.022, 9.848, 15.014], [8.414, 3.063, 7.594], [5.112, 5.533, 5.513], [1.381, 9.64, 10.405], [1.471, 6.856, 5.974], [5.914, 6.764, 10.307], [9.5, 9.651, 9.448], [4.819, 0.511, 5.172], [4.967, 0.75, 12.35], [8.879, 8.308, 6.853], [4.79, 4.43, 13.931], [3.632, 4.993, 7.559], [3.628, 3.132, 5.526], [1.768, 4.795, 12.392], [10.246, 2.467, 11.301], [8.077, 9.255, 10.187], [4.387, 6.494, 12.374], [1.202, 9.896, 5.919], [1.726, 8.403, 5.439], [7.898, 4.486, 11.449], [1.096, 9.805, 7.523], [4.09, 7.516, 8.602], [7.354, 10.024, 5.44], [6.521, 5.101, 12.037], [2.034, 3.157, 10.307], [0.554, 2.687, 9.87], [10.402, 6.494, 5.706], [4.147, 9.408, 23.394], [9.403, 9.403, 23.406], [5.293, 0.655, 23.828], [8.973, 0.103, 16.764], [10.367, 5.068, 15.336], [0.367, 2.403, 22.009], [0.204, 0.106, 15.805], [5.619, 5.907, 22.009], [5.289, 4.158, 23.823], [6.94, 7.909, 20.104], [4.143, 5.905, 23.393], [8.149, 2.404, 21.823], [5.508, 0.549, 18.435], [1.484, 0.655, 22.291], [9.158, 0.682, 18.831], [6.45, 8.696, 14.74], [1.231, 2.779, 15.234], [8.743, 5.626, 19.694], [0.37, 9.405, 22.011], [8.145, 5.907, 21.822], [1.55, 0.68, 20.187], [9.447, 3.798, 19.371], [1.97, 7.642, 20.084], [1.479, 7.654, 22.287], [8.201, 2.278, 19.683], [2.557, 2.446, 19.654], [7.425, 6.132, 18.263], [2.853, 0.66, 23.766], [8.39, 9.344, 19.636], [0.046, 7.65, 23.821], [2.997, 5.674, 19.641], [5.289, 7.656, 23.824], [6.466, 7.776, 13.039], [4.598, 9.076, 18.86], [8.107, 0.656, 23.784], [2.819, 9.629, 19.669], [4.144, 2.405, 23.396], [4.272, 0.889, 17.001], [2.892, 5.902, 21.804], [7.02, 9.594, 17.886], [1.48, 4.153, 22.288], [2.898, 9.416, 21.806], [7.007, 0.489, 20.229], [5.624, 9.408, 22.014], [1.148, 4.442, 16.758], [7.084, 4.214, 20.203], [2.85, 4.156, 23.762], [9.401, 2.401, 23.406], [0.364, 5.902, 22.005], [9.98, 5.905, 17.825], [8.104, 7.656, 23.779], [6.735, 4.156, 22.305], [0.046, 4.152, 23.823], [4.044, 4.031, 11.521], [2.897, 2.403, 21.805], [1.657, 4.217, 20.223], [2.85, 7.657, 23.756], [1.713, 2.689, 17.807], [5.982, 7.728, 18.337], [8.767, 1.876, 16.0], [9.398, 5.901, 23.405], [1.75, 9.305, 18.024], [8.103, 4.154, 23.779], [8.153, 9.413, 21.823], [0.53, 7.636, 18.452], [0.05, 0.652, 23.826], [9.467, 8.78, 17.832], [6.739, 0.656, 22.308], [4.666, 6.244, 18.56], [5.623, 2.406, 22.015], [6.734, 7.656, 22.306], [6.524, 4.697, 16.267], [2.872, 4.842, 15.715], [3.985, 3.87, 19.279], [8.474, 8.369, 11.445], [8.473, 5.94, 16.155], [4.004, 0.937, 19.709], [9.244, 9.117, 13.207], [4.805, 5.57, 15.688], [6.697, 2.232, 18.328], [9.678, 7.545, 19.989], [2.178, 0.932, 16.397], [5.934, 4.289, 18.367], [0.026, 6.111, 13.314], [8.907, 7.346, 14.485], [2.803, 3.402, 13.897], [7.68, 2.929, 11.847], [3.155, 1.248, 14.241], [0.471, 10.408, 12.971], [5.885, 7.398, 16.166], [8.697, 0.77, 12.605], [10.017, 1.633, 14.307]]}, "structure_after_r2SCAN": {"cell_angstrom": [10.5, 10.5, 29.0], "elements": "O O O Si O Si O Si O O O Si Si O Si O Si O O Si O O O Si Si O O O Si Si O Si O Si O Si O Si O Si O O Si O Si O O O O Si O O O O O O O O O O Si O Si O Si O O O O O Si O Hf Hf O Hf O O O O O O Hf O Hf Hf O Hf O Hf O O O O O Hf Hf Hf O O Hf O Hf O O O O Hf Hf O O O Hf O O O Hf O O Hf O O O Hf O O O O O O Hf O Hf O O O Hf O O Hf O O Hf O O O O Gd O In In O O Gd Gd Gd O Gd O O O O O Gd", "tags": "11101001101000111110100100000011100101010110010010110101001111001000111022211212212212111122111211121212112121212212112221222121211121221212122111111111111111111111", "positions_angstrom": [[2.631, 5.718, 9.877], [3.006, 9.513, 12.502], [4.597, 0.309, 9.763], [3.048, 6.274, 8.404], [9.307, 5.114, 12.093], [3.704, 4.766, 5.939], [3.866, 1.414, 7.449], [4.019, -0.079, 13.364], [7.109, 10.473, 10.734], [5.513, 8.206, 5.324], [2.219, 5.816, 17.813], [8.765, 9.824, 6.257], [5.03, 0.634, 8.266], [2.208, 0.648, 5.5], [5.524, 10.364, 11.015], [5.137, 8.819, 11.267], [5.762, 7.55, 8.896], [6.967, 8.653, 9.132], [8.58, 1.667, 9.737], [8.962, 6.721, 6.448], [0.853, 7.928, 12.296], [8.94, 5.704, 7.728], [10.147, 10.12, 5.412], [1.498, 9.37, 11.927], [7.987, 1.631, 8.243], [7.657, 6.452, 5.477], [0.04, 3.918, 8.885], [5.44, 9.821, 7.375], [5.764, 9.775, 5.768], [8.961, 4.293, 8.524], [4.886, 9.506, 14.375], [5.659, 7.377, 11.734], [0.654, 1.286, 9.011], [3.611, 1.467, 5.849], [2.461, 5.691, 5.336], [5.122, 4.873, 12.31], [8.666, 0.412, 7.447], [8.802, 1.756, 11.344], [1.766, 6.825, 7.583], [0.551, 10.164, 9.05], [6.324, 6.992, 7.522], [8.047, 4.505, 9.83], [2.706, 4.441, 10.854], [6.371, 1.542, 8.316], [6.106, 6.777, 5.916], [8.156, 9.721, 14.873], [8.414, 3.063, 7.594], [5.112, 5.533, 5.513], [1.48, 9.634, 10.296], [1.471, 6.856, 5.974], [5.944, 6.684, 10.27], [9.533, 9.644, 9.444], [4.819, 0.511, 5.172], [5.04, 0.688, 12.326], [8.879, 8.308, 6.853], [4.913, 4.202, 13.756], [3.632, 4.993, 7.559], [3.628, 3.132, 5.526], [1.977, 4.641, 12.305], [10.346, 2.428, 11.264], [8.104, 9.226, 10.151], [4.505, 6.394, 12.38], [1.202, 9.896, 5.919], [1.726, 8.403, 5.439], [8.026, 4.463, 11.449], [1.096, 9.805, 7.523], [4.09, 7.516, 8.602], [7.354, 10.024, 5.44], [6.673, 5.109, 12.048], [2.127, 3.103, 10.172], [0.61, 2.676, 9.814], [10.402, 6.494, 5.706], [4.519, 9.215, 23.168], [9.776, 9.21, 23.18], [5.666, 0.462, 23.602], [9.164, -0.12, 16.611], [10.61, 4.878, 15.176], [0.74, 2.21, 21.784], [0.354, -0.087, 15.607], [5.992, 5.714, 21.783], [5.662, 3.965, 23.598], [7.277, 7.722, 19.912], [4.515, 5.712, 23.168], [8.522, 2.21, 21.597], [5.804, 0.354, 18.251], [1.857, 0.462, 22.066], [9.472, 0.465, 18.656], [6.561, 8.608, 14.686], [1.383, 2.628, 15.203], [9.062, 5.427, 19.466], [0.743, 9.212, 21.785], [8.517, 5.714, 21.597], [1.899, 0.485, 19.969], [9.75, 3.594, 19.06], [2.287, 7.464, 19.882], [1.852, 7.461, 22.062], [8.529, 2.077, 19.46], [2.904, 2.26, 19.46], [7.719, 5.952, 18.074], [3.226, 0.467, 23.541], [8.717, 9.142, 19.453], [0.419, 7.457, 23.596], [3.294, 5.488, 19.443], [5.662, 7.463, 23.599], [6.6, 7.639, 13.041], [4.923, 8.909, 18.678], [8.48, 0.463, 23.559], [3.149, 9.435, 19.469], [4.516, 2.212, 23.17], [4.547, 0.716, 16.858], [3.265, 5.709, 21.579], [7.318, 9.393, 17.684], [1.853, 3.96, 22.063], [3.271, 9.223, 21.58], [7.349, 0.285, 20.024], [5.997, 9.215, 21.789], [1.344, 4.256, 16.649], [7.452, 4.016, 19.99], [3.222, 3.964, 23.536], [9.774, 2.208, 23.18], [0.737, 5.709, 21.78], [10.286, 5.723, 17.646], [8.477, 7.463, 23.554], [7.107, 3.963, 22.079], [0.419, 3.959, 23.598], [4.252, 4.008, 11.249], [3.269, 2.21, 21.58], [1.986, 4.016, 20.025], [3.223, 7.464, 23.531], [2.005, 2.52, 17.671], [6.276, 7.537, 18.182], [8.946, 1.696, 15.976], [9.771, 5.708, 23.179], [2.067, 9.116, 17.824], [8.476, 3.962, 23.553], [8.526, 9.22, 21.598], [0.838, 7.452, 18.263], [0.423, 0.459, 23.6], [9.77, 8.586, 17.657], [7.111, 0.464, 22.083], [4.976, 6.096, 18.499], [5.996, 2.212, 21.79], [7.106, 7.463, 22.08], [6.732, 4.55, 16.026], [3.059, 4.658, 15.589], [4.274, 3.695, 19.036], [8.477, 8.301, 11.384], [8.71, 5.776, 15.942], [4.337, 0.743, 19.543], [9.382, 9.019, 13.096], [4.992, 5.415, 15.473], [6.992, 2.021, 18.164], [10.004, 7.338, 19.793], [2.356, 0.685, 16.324], [6.232, 4.096, 18.144], [0.298, 6.023, 13.193], [9.189, 7.251, 14.381], [2.926, 3.203, 13.801], [7.835, 2.919, 11.913], [3.226, 1.039, 14.201], [0.599, 10.369, 12.833], [6.062, 7.253, 16.058], [8.794, 0.676, 12.515], [10.145, 1.563, 14.219]]}, "run_times": ["melt and quench of 2 cells with the learned potential PET-MAD, 64 runs (164 atoms): 2,525 to 8,018 s each on 4 vCPUs (AMD EPYC, Intel Xeon).", "r²SCAN relaxation in VASP, 128 runs (164 atoms): 1,011 to 12,956 s each on 16 vCPUs (AMD EPYC, Intel Xeon).", "HSE06 single point in VASP, 4 runs (164 atoms): 1,352 to 2,880 s each on 16 vCPUs (AMD EPYC)."]}